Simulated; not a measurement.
{"property": "binding energies and charge levels of a defect pair", "host": "silicon", "formula": "Si", "space_group": "Fd-3m", "defect": "As on a site of Si next to a vacancy of Si", "symbol": "As_Si–v_Si", "method": "The defects' values and the gaps are calculated by DFT, and not measured. The main ones are the hybrid HSE06's, with r²SCAN's beside them where those were obtained. The program is the DFT code, a plane-wave PAW code, at 420 eV, with one mean-value k-point in each supercell. In every functional the cell is held at r²SCAN's lattice, and the host's sites and the distances between them are r²SCAN's. At each charge r²SCAN relaxed many starts in the small cell (sites, bonds made or broken, spins and random moves), and the best of those in the main cell. HSE06 then relaxed the best few at the charges that might be stable, with further starts where a carrier might settle on one atom. In the main cell the lowest states' energies add r²SCAN's change from that k-point to a 2×2×2 mesh. Charged cells have Kumagai and Oba's correction (Phys. Rev. B 89, 195205), by our own code, with the static permittivity. Band edges are the perfect crystal's in the same functional, a hybrid's from a coarse mesh plus r²SCAN's change to a fine one, and they aren't shifted to the measured gap. As a check of the size, r²SCAN's lowest structures were relaxed again in the large cell. There is no spin–orbit coupling, dispersion term or vibrational energy. Each run's spin is collinear and fixed. Open shells with no net spin were tried only on dangling bonds in a covalent crystal, or where some moments had turned over by themselves. Holes on separate anions were mostly tried only with parallel spins, so their net spin is undecided.", "known_error": "Against 60 measured levels of pairs, most of them in Si and none a deep one in an oxide, this method's HSE06 missed by 0.09 eV on average and by at most 0.42, so close levels or spins may be in the wrong order, and 14 of the 60 came out metastable or at or beyond a band's edge. Against 18 measured binding energies HSE06 missed by 0.21 eV on average and by at most 0.74, nearly always binding too strongly. Other functionals' values weren't checked against measurements. Levels in wide-gap oxides and nitrides are probably less sure, since they move with the share of exact exchange. The large cell moved about 95% of r²SCAN's levels and bindings by 0.09 eV or less, though it tends to move a layered host's further. Searching 61 defects again, with three times the random moves, found a lower state in HSE06 for 5 of them, by 0.2 to 0.5 eV, and at 7 of 183 stable charges.", "definitions": "The two parts are nearest neighbours of their kinds of site, and an interstitial lies beside its partner or on an atom beside it. A binding energy is the separate parts' energy less the pair's, so it's positive where they attract. At a fixed charge the parts share it in the cheapest way that their counted states allow, which may leave a hole (h⁺) or an electron (e⁻) to the crystal. At a given Fermi level each has its own stable charge, and electrons come and go at that level. A neutral defect is the lowest of its neutral state and its charged ones with their carriers given to the crystal, at the band's edge or self-trapped. Each charge has the lowest sites, shape and spin that were found for it, so a level may join states on unlike sites. Levels are thermodynamic. Stable charges, structures and unlabelled values are HSE06's. A level at or just beyond an edge is of a localised state, and may lie inside the real gap, above all where HSE06's is too narrow. Another functional's values are for the same charges, from its own valence band, and may lie outside its own gap. They're left out where no such state was obtained in it, or its lowest isn't counted. A state isn't counted if a carrier has over 30% of its weight spread on the far half of the atoms, so shallow, hydrogen-like levels are missing, and such a donor or acceptor shows as charged across the gap. Nor is one in which the host breaks down at an extreme charge, by joining its anions with more holes than the parts bring or by further atoms leaving their sites, though most that have a milder charge's shape do count, as do most pairs with v_O at +2. Such states weren't searched in full. A state's energy is its cell's less the perfect cell's, with its electrons exchanged at the valence band's top and no reservoir for its atoms. Its nearest atoms are in Å from its middle. An atom's moment is the spin in its share of the cell, which can be a neighbour's dangling bond's. A small v is a vacancy.", "notes_with_values_in_HSE06_unless_they_name_another_method": ["Some of these results are doubtful; see the notes after them."], "band_gap_eV": {"HSE06": 1.14, "r2SCAN": 0.77}, "binding_energies": {"at_fixed_charge": [{"reaction": "As_Si(+1) + v_Si(0) → As_Si–v_Si(+1)", "binding_eV": {"HSE06": 0.84, "r2SCAN": 0.96, "r2SCAN_in_the_large_cell": 1.0}}, {"reaction": "As_Si(+1) + v_Si(-1) → As_Si–v_Si(0)", "binding_eV": {"HSE06": 1.37, "r2SCAN": 1.36, "r2SCAN_in_the_large_cell": 1.38}}, {"reaction": "As_Si(+1) + v_Si(-2) → As_Si–v_Si(-1)", "binding_eV": {"HSE06": 1.57, "r2SCAN": 1.59, "r2SCAN_in_the_large_cell": 1.53}}], "by_fermi_level_in_HSE06": [{"fermi_level": "the valence band's top", "reaction": "As_Si(+1) + v_Si(+2) + 2 e⁻ → As_Si–v_Si(+1)", "binding_eV": {"HSE06": 0.6}}, {"fermi_level": "mid-gap", "reaction": "As_Si(+1) + v_Si(0) + e⁻ → As_Si–v_Si(0)", "binding_eV": {"HSE06": 1.23}}, {"fermi_level": "the conduction band's bottom", "reaction": "As_Si(+1) + v_Si(-2) → As_Si–v_Si(-1)", "binding_eV": {"HSE06": 1.57}}], "between_neutral_defects_in_HSE06": {"binding_eV": {"HSE06": 1.81}, "with_their_carriers_in_the_crystal": ["As_Si(+1)"]}, "further_apart_in_r2SCAN": {"charge": 1, "about": "Some pairings beyond nearest neighbours, on the nearest pair's kinds of site, each relaxed once at its spin, with no search. A negative energy means that it's bound more strongly.", "pairings": [{"sites_apart_Å": 3.85, "energy_above_the_nearest_pair_eV": {"r2SCAN": 0.84}}, {"sites_apart_Å": 4.52, "energy_above_the_nearest_pair_eV": {"r2SCAN": 0.88}}, {"sites_apart_Å": 5.45, "energy_above_the_nearest_pair_eV": {"r2SCAN": 0.9}}]}}, "stable_charges_in_HSE06": [1, 0, -1], "charge_transition_levels": [{"transition": "(+1/0)", "above_valence_band_eV": {"HSE06": 0.18, "r2SCAN": 0.06, "r2SCAN_in_the_large_cell": 0.1}, "below_conduction_band_in_HSE06_eV": 0.97}, {"transition": "(0/-1)", "above_valence_band_eV": {"HSE06": 0.79, "r2SCAN": 0.57, "r2SCAN_in_the_large_cell": 0.6}, "below_conduction_band_in_HSE06_eV": 0.35}], "parts_alone": {"As_Si": {"stable_charges_in_HSE06": [1], "charge_transition_levels": []}, "v_Si": {"stable_charges_in_HSE06": [2, 1, 0, -1, -2], "charge_transition_levels": [{"transition": "(+2/+1)", "above_valence_band_eV": {"HSE06": 0.09, "r2SCAN": -0.12, "r2SCAN_in_the_large_cell": -0.12}, "below_conduction_band_in_HSE06_eV": 1.05}, {"transition": "(+1/0)", "above_valence_band_eV": {"HSE06": 0.15, "r2SCAN": 0.06, "r2SCAN_in_the_large_cell": 0.08}, "below_conduction_band_in_HSE06_eV": 1.0}, {"transition": "(0/-1)", "above_valence_band_eV": {"HSE06": 0.71, "r2SCAN": 0.46, "r2SCAN_in_the_large_cell": 0.48}, "below_conduction_band_in_HSE06_eV": 0.43}, {"transition": "(-1/-2)", "above_valence_band_eV": {"HSE06": 0.99, "r2SCAN": 0.79, "r2SCAN_in_the_large_cell": 0.75}, "below_conduction_band_in_HSE06_eV": 0.16}]}}, "states": [{"method": "HSE06, with r²SCAN's change to the finer mesh in its energy", "charge": 1, "stable_for_fermi_levels_eV": [0.0, 0.18], "net_spin_μB": 0, "structure": "One As lies on a 4-fold site of Si, with 3 Si at 2.40 Å. A 4-fold site of Si is empty, 2.18 Å from the As.", "energy_eV": {"HSE06": -3581.715}, "of_which_Kumagai_Oba_correction_eV": 0.054, "nearest_atoms": ["As -0.63 -0.63 0.63", "Si -0.59 1.98 -1.98", "Si 1.98 1.98 0.59", "Si 1.99 -0.60 -1.99", "Si 0.56 -2.10 2.10", "Si -2.10 -2.10 -0.56", "Si -2.10 0.56 2.10"]}, {"method": "HSE06, with r²SCAN's change to the finer mesh in its energy", "charge": 0, "stable_for_fermi_levels_eV": [0.18, 0.79], "net_spin_μB": 1, "structure": "One As lies on a 4-fold site of Si, with 3 Si at 2.40 to 2.41 Å. A 4-fold site of Si is empty, 2.19 Å from the As. Its largest moments, in μB, are 0.54 on Si.", "energy_eV": {"HSE06": -3581.538}, "of_which_Kumagai_Oba_correction_eV": 0, "nearest_atoms": ["As -0.63 -0.63 0.64", "Si -0.38 1.69 -2.01", "Si 1.69 -0.38 -2.01", "Si 2.02 2.02 0.72", "Si 0.57 -2.10 2.11", "Si -2.10 0.57 2.11", "Si -2.10 -2.10 -0.58"], "next_state_found": {"method": "HSE06, with r²SCAN's change to the finer mesh in its energy", "higher_by_eV": {"HSE06": 0.1}, "net_spin_μB": 1, "structure": "One As lies on a 4-fold site of Si, with 3 Si at 2.40 Å. A 4-fold site of Si is empty, 2.17 Å from the As. Its largest moments, in μB, are 0.38 on Si, 0.37 on Si and -0.15 on Si."}}, {"method": "HSE06, with r²SCAN's change to the finer mesh in its energy", "charge": -1, "stable_for_fermi_levels_eV": [0.79, 1.14], "net_spin_μB": 0, "structure": "One As lies on a 4-fold site of Si, with 3 Si at 2.40 Å. A 4-fold site of Si is empty, 2.22 Å from the As.", "energy_eV": {"HSE06": -3580.743}, "of_which_Kumagai_Oba_correction_eV": 0.127, "nearest_atoms": ["As -0.64 0.64 -0.64", "Si 1.74 -1.64 -0.11", "Si 2.07 0.44 1.69", "Si -0.48 -2.01 1.74", "Si -2.11 -0.59 -2.08", "Si -2.10 2.09 0.58", "Si 0.59 2.10 -2.09"], "next_state_found": {"method": "HSE06, with r²SCAN's change to the finer mesh in its energy", "higher_by_eV": {"HSE06": 0.02}, "net_spin_μB": 2, "structure": "One As lies on a 4-fold site of Si, with 3 Si at 2.41 Å. A 4-fold site of Si is empty, 2.14 Å from the As. Its largest moments, in μB, are 0.37 on Si, 0.37 on Si and 0.37 on Si."}}, {"method": "HSE06, with r²SCAN's change to the finer mesh in its energy", "charge": -2, "stable_for_fermi_levels_eV": null, "net_spin_μB": 1, "structure": "One As lies on a 4-fold site of Si, with 3 Si at 2.40 to 2.41 Å. A 4-fold site of Si is empty, 2.15 Å from the As. Its largest moments, in μB, are 0.24 on Si and 0.24 on Si.", "energy_eV": {"HSE06": -3579.494}, "of_which_Kumagai_Oba_correction_eV": 0.446}, {"method": "HSE06, with r²SCAN's change to the finer mesh in its energy", "charge": -3, "stable_for_fermi_levels_eV": null, "net_spin_μB": 0, "structure": "One As lies on a 4-fold site of Si, with 3 Si at 2.41 to 2.42 Å. A 4-fold site of Si is empty, 2.09 Å from the As.", "energy_eV": {"HSE06": -3577.941}, "of_which_Kumagai_Oba_correction_eV": 0.948}], "search": {"charges_tried": [-3, -2, -1, 0, 1, 2, 3], "r2SCAN_relaxations_in_the_small_cell": 326, "r2SCAN_relaxations_in_the_main_cell": 69, "HSE06_relaxations": 13}, "host_crystal": {"lattice": "relaxed in r²SCAN", "primitive_cell_Å": ["0.0000 2.7221 -2.7221", "-2.7221 -2.7221 0.0000", "0.0000 2.7221 2.7221"], "atoms_Å": ["Si -2.0415 0.6805 -2.0416", "Si -0.6805 2.0416 2.0416"], "static_permittivity_in_r2SCAN_xx_yy_zz": [11.7, 11.7, 11.7], "supercells": {"small": {"atoms": 64, "nearest_image_Å": 10.9}, "main": {"atoms": 216, "nearest_image_Å": 16.3, "matrix": [[-3, -6, -3], [-3, 0, 3], [-3, 0, -3]], "k_point": [0.23, -0.23, -0.25]}, "large": {"atoms": 512, "nearest_image_Å": 21.8}}}, "notes_on_the_results": {"notes_with_values_in_HSE06_unless_they_name_another_method": ["As_Si–v_Si(-1) has another spin within 0.1 eV, so its spin is undecided.", "v_Si(0) has another spin within 0.1 eV, so its spin is undecided.", "v_Si(-1) has another spin within 0.1 eV, so its spin is undecided.", "v_Si(-2) has more of the host's atoms off their sites than at 0, so its further carriers may be held by the rearranged host as much as by the defect."]}, "run_times": ["search of many r²SCAN relaxations, four at a time, in the small cell, 12 runs (63 to 64 atoms): 510 to 931 s each on 16 vCPUs (AMD EPYC).", "r²SCAN relaxation, in the main cell, 73 runs: 70 to 610 s each on 8 vCPUs (AMD EPYC).", "HSE06 band edges, in the primitive cell (2 atoms): 7 s on 32 vCPUs (AMD EPYC).", "r²SCAN band edges, in the primitive cell, 2 runs (2 atoms): 6 to 14 s each on 32 vCPUs (AMD EPYC).", "HSE06 relaxation, in the main cell, 14 runs: 7 to 28 s each on one H100.", "r²SCAN single point, in the main cell on 2×2×2 k-points, 20 runs: 87 to 378 s each on 16 vCPUs (AMD EPYC).", "r²SCAN single point, in the main cell, 8 runs: 66 to 174 s each on 8 vCPUs (AMD EPYC).", "r²SCAN relaxation, in the large cell: 113 s on 32 vCPUs (AMD EPYC).", "r²SCAN relaxation, in the large cell, 4 runs: 11 to 18 s each on one H100."]}